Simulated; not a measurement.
{"formula": "RbAuBr3", "space_group": "C2/m", "property": "infrared spectrum", "method": {"name": "r²SCAN+rVV10, from the harmonic vibrations at Γ and the Born charges, with the response to a field in r²SCAN", "program": "dft", "known_error": "In our tests of r²SCAN on 200 measured infrared and Raman lines of 41 crystals, half of the frequencies were within 1.6% and nine in ten within 7%, soft ones worst, but no intensity was compared with a measurement."}, "notes": ["By symmetry, the optical modes are 7Ag + 5Bg, seen in Raman spectra alone; and 6Au + 9Bu, seen in infrared spectra alone.", "Only a few kinds of bond are examined in naming a mode's motion, so it may also stretch others.", "The lines are at their harmonic, transverse frequencies. Stability away from Γ wasn't calculated. Intensities are areas, averaged over directions and for a mole of the formula as it's written. A relative one has the largest as 100, and is null where symmetry forbids the line. Brackets give the direction of the field that is absorbed. Only the main shares of the kinetic energy are given.", "The values leave out spin–orbit coupling."], "caution": "Some of these results are doubtful; see the notes after them.", "values": {"infrared_active_lines": 15, "strongest_line_cm-1": 237, "its_intensity_km_per_mol": 32.6, "total_intensity_km_per_mol": 237, "highest_polar_longitudinal_frequency_cm-1": 243, "lines": [{"frequency_cm-1": 32, "symmetry": "Bg", "relative_intensity": null, "raman_active": true, "kinetic_energy": "Br 98%"}, {"frequency_cm-1": 38, "symmetry": "Bg", "relative_intensity": null, "raman_active": true, "kinetic_energy": "Br 86%"}, {"frequency_cm-1": 42, "symmetry": "Bg", "relative_intensity": null, "raman_active": true, "kinetic_energy": "Rb 53%, Br 47%"}, {"frequency_cm-1": 45, "symmetry": "Ag", "relative_intensity": null, "raman_active": true, "kinetic_energy": "Br 64%, Rb 36%"}, {"frequency_cm-1": 45, "symmetry": "Au (∥ b)", "relative_intensity": 97, "raman_active": false, "kinetic_energy": "Rb 54%, Au 34%"}, {"frequency_cm-1": 46, "symmetry": "Bu (⊥ b)", "relative_intensity": 47, "raman_active": false, "kinetic_energy": "Rb 66%, Au 20%"}, {"frequency_cm-1": 49, "symmetry": "Ag", "relative_intensity": null, "raman_active": true, "kinetic_energy": "Rb 64%, Br 36%"}, {"frequency_cm-1": 52, "symmetry": "Ag", "relative_intensity": null, "raman_active": true, "kinetic_energy": "Rb 59%, Br 41%"}, {"frequency_cm-1": 54, "symmetry": "Au (∥ b)", "relative_intensity": 0, "raman_active": false, "kinetic_energy": "Br 50%, Au 28%, Rb 22%"}, {"frequency_cm-1": 57, "symmetry": "Bu (⊥ b)", "relative_intensity": 53, "raman_active": false, "kinetic_energy": "Rb 65%, Au 30%"}, {"frequency_cm-1": 59, "symmetry": "Bu (⊥ b)", "relative_intensity": 75, "raman_active": false, "kinetic_energy": "Au 53%, Br 42%"}, {"frequency_cm-1": 63, "symmetry": "Au (∥ b)", "relative_intensity": 36, "raman_active": false, "kinetic_energy": "Br 98%"}, {"frequency_cm-1": 65, "symmetry": "Bu (⊥ b)", "relative_intensity": 10, "raman_active": false, "kinetic_energy": "Au 54%, Br 33%"}, {"frequency_cm-1": 67, "symmetry": "Bg", "relative_intensity": null, "raman_active": true, "kinetic_energy": "Br 68%, Rb 32%"}, {"frequency_cm-1": 75, "symmetry": "Au (∥ b)", "relative_intensity": 19, "raman_active": false, "kinetic_energy": "Br 58%, Au 37%"}, {"frequency_cm-1": 82, "symmetry": "Ag", "relative_intensity": null, "raman_active": true, "kinetic_energy": "Br 64%, Rb 36%"}, {"frequency_cm-1": 89, "symmetry": "Bu (⊥ b)", "relative_intensity": 87, "raman_active": false, "kinetic_energy": "Br 69%, Au 19%"}, {"frequency_cm-1": 91, "symmetry": "Bu (⊥ b)", "relative_intensity": 42, "raman_active": false, "kinetic_energy": "Br 49%, Au 47%"}, {"frequency_cm-1": 104, "symmetry": "Ag", "relative_intensity": null, "raman_active": true, "kinetic_energy": "Br 95%"}, {"frequency_cm-1": 106, "symmetry": "Au (∥ b)", "relative_intensity": 16, "raman_active": false, "kinetic_energy": "Br 78%, Au 21%"}, {"frequency_cm-1": 114, "symmetry": "Bu (⊥ b)", "relative_intensity": 8, "raman_active": false, "kinetic_energy": "Br 75%, Au 22%"}, {"frequency_cm-1": 147, "symmetry": "Bg", "relative_intensity": null, "raman_active": true, "kinetic_energy": "Br 100%", "motion": "stretches Au–Br"}, {"frequency_cm-1": 170, "symmetry": "Ag", "relative_intensity": null, "raman_active": true, "kinetic_energy": "Br 100%", "motion": "stretches Au–Br"}, {"frequency_cm-1": 202, "symmetry": "Ag", "relative_intensity": null, "raman_active": true, "kinetic_energy": "Br 100%", "motion": "stretches Au–Br"}, {"frequency_cm-1": 226, "symmetry": "Au (∥ b)", "relative_intensity": 76, "raman_active": false, "kinetic_energy": "Br 58%, Au 42%", "motion": "stretches Au–Br"}, {"frequency_cm-1": 229, "symmetry": "Bu (⊥ b)", "relative_intensity": 60, "raman_active": false, "kinetic_energy": "Br 60%, Au 40%", "motion": "stretches Au–Br"}, {"frequency_cm-1": 237, "symmetry": "Bu (⊥ b)", "relative_intensity": 100, "raman_active": false, "kinetic_energy": "Br 60%, Au 40%", "motion": "stretches Au–Br"}]}, "structure": {"cell": {"a": 12.751, "b": 7.342, "c": 8.022, "beta": 120.32}, "sites": [["Rb", "4i", 0.2656, 0, 0.7676], ["Au", "2a", 0, 0, 0], ["Au", "2d", 0, 0.5, 0.5], ["Br", "4i", 0.279, 0, 0.3467], ["Br", "8j", 0.0308, 0.2382, 0.8082]], "relaxed_in": "r²SCAN+rVV10", "starting_structure": "a measured one from the Crystallography Open Database"}, "ground_state": {"method": "r²SCAN+rVV10", "program": "dft", "energy_above_hull_meV_per_atom": 0, "magnetic_order": "none"}, "notes_on_the_results": {"notes": ["The second strongest line, at 45 cm⁻¹, is 97% as strong as the strongest, so a small error could make them change places.", "The Born charges, as means over directions and each element's atoms, are 1.28 for Rb, 0.64 for Au and −0.64 for Br. A line's dipole needn't follow from the mean Born charges, since their principal values run from −2.40 to 2.70 for Au and from −1.51 to 0.27 for Br.", "The remaining notes are on the crystal's structure and ground state.", "In r²SCAN+rVV10, a gap as narrow as this crystal's is often half the real one, or less."]}, "run_times": {"this_property": ["r²SCAN+rVV10 finite-difference Γ-point phonons with their ground state (10 atoms, 120 k-points): 92 s on 16 vCPUs (AMD EPYC).", "r²SCAN DFPT permittivity and Born charges with their ground state (10 atoms, 120 k-points, 972-point k-mesh for the density and further k-points of its own for the field's response): 2.2 min on 16 vCPUs (AMD EPYC).", "Together these used 59 vCPU-minutes."]}}